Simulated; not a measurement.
{"formula": "BaTi4O9", "space_group": "Pmmn", "property": "effective masses", "method": {"name": "r²SCAN without spin–orbit coupling or phonons, as the bare bands' conductivity masses, averaged over each edge's carriers at 300 K", "program": "The DFT code and BoltzTraP2 26.3.1"}, "notes": ["A carrier's mass is the harmonic mean over directions.", "The distance to the next band is the least at one k-point, among the states within 0.1 eV of the edge.", "Coordinates of k are in the reciprocal axes of the conventional cell.", "The remaining notes are on the crystal's structure and ground state.", "In a wide-gap oxide of Ti, V, Nb, Ta, Mo or W, the gap in r²SCAN is typically 0 to 15% below the measured edge of absorption, by our tests."], "caution": "Some of these results are doubtful; see the notes after them.", "values": {"electron_mass_mₑ": 2.4, "electron_masses_by_direction_mₑ": {"along a": 1.1, "along c": 4.9, "along b": 5.6}, "electron_density_of_states_mass_mₑ": 2.9, "effective_density_of_conduction_states_at_300_K_per_cm3": 1.2e+20, "conduction_bottom_at": "Γ", "distance_to_the_next_conduction_band_eV": 0.0, "hole_mass_mₑ": 5.9, "hole_masses_by_direction_mₑ": {"along a": 3.1, "along c": 6.7, "along b": 27}, "hole_density_of_states_mass_mₑ": 8.6, "effective_density_of_valence_states_at_300_K_per_cm3": 6.3e+20, "valence_top_at": "zone-boundary point k = (0.5, 0.5, 0.5)", "distance_to_the_next_valence_band_eV": 0.0}, "structure": {"origin_choice": 2, "cell": {"a": 3.786, "b": 14.571, "c": 6.324}, "sites": [["Ba", "2a", 0.25, 0.25, 0.2117], ["Ti", "4e", 0.25, 0.538, 0.695], ["Ti", "4e", 0.25, 0.6284, 0.248], ["O", "2b", 0.25, 0.75, 0.1604], ["O", "4e", 0.25, 0.0104, 0.3485], ["O", "4e", 0.25, 0.0993, 0.7594], ["O", "4e", 0.25, 0.5957, 0.9378], ["O", "4e", 0.25, 0.6511, 0.543]], "relaxed_in": "r²SCAN", "starting_structure": "a calculated one from the Materials Project"}, "ground_state": {"method": "r²SCAN", "program": "dft", "energy_above_hull_meV_per_atom": 9, "magnetic_order": "none"}, "notes_on_the_results": {"notes": ["Two bands meet at the valence top."], "on_the_method": {"known_error": "We have no test on bands as narrow as its holes', whose masses depend strongly on the functional, and whose real carriers often hop as small polarons, while in our tests the electrons' masses of 12 semiconductors were 8% off HSE06's."}}, "run_times": {"this_property": ["r²SCAN single point with band energies, 5 runs (28 atoms, 24 k-points): from 12 s (bands at 42 k-points) to 77 s (bands at 320 k-points) on 16 vCPUs, summing to 3.7 min.", "BoltzTraP2, band interpolation and Boltzmann transport (28 atoms, 12 bands, 454 irreducible k-points): 5 s on 4 vCPUs (Intel Xeon).", "Together these used 59 vCPU-minutes."]}}